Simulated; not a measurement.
{"series": "Core levels of the products of the adsorption of O on α-cristobalite SiO₂(101)", "what_changes": "how the surface is ended", "about": "These values are gathered from the members' own records, and the series may have further members that aren't given here. A pair of members is compared in the methods that have both. The methods disagree on it if two put it in opposite orders, each by more than any stated margin, and it's otherwise too close to tell if one is within that margin. Signs are counted likewise. A percentage is null where the mean size is within the margin. Agreement between methods doesn't show that they're right.", "quantities": [{"quantity": "O 1s binding energy from the clean face's vacuum level, in eV", "methods_and_checks": ["Plane-wave PAW DFT in VASP 6.6.1, as the difference of total energies with and without a core hole, corrected on a surface for the hole's periodic images. Each functional takes the same structure, which r²SCAN+rVV10 in our DFT code relaxed, mostly from a learned potential's proposal. Each element's binding energies are tied to one measured line, so the functionals' agreement on their size shows little, and it's their changes between members that test them. The runs have a frozen core, and on our test molecules r²SCAN's 2p shifts of Al, Si, P and S were on average 6 to 7% larger than all-electron PySCF's, by up to 0.6 eV, and some metals' were off by as large a share or more. A small shift whose initial- and final-state parts nearly cancel can be off by a larger one. A member with unlike atoms of an element gives the sort that its note names. Unless the quantity names an element, that atom can be of another element from one member to the next, as the one that binds comes first. Outside metals each face has its own zero, its vacuum level, so a change of binding energy between faces includes that of their potentials, and spectra wouldn't show it as it stands. Members can differ in their site and coverage, and their own records have the known errors."], "members": [{"member": "α-cristobalite SiO₂(101) with 4.9 Si–CH₃ per nm²", "note": "1s of O, bonded to C and Si of the surface; its sort is unchecked against measurements", "r²SCAN": 537.3, "HSE06": 537.26, "PBEsol": 537.34}, {"member": "α-cristobalite SiO₂(101) with 4.9 Cl per nm²", "note": "1s of O, bonded to Si and Cl of the surface; its own record has a doubt; its sort is unchecked against measurements. Its energy was slow to settle, probably as electrons drifted into a level that the hole pulls down, so every functional's value may include some or all of that transfer.", "HSE06": 539.35, "PBEsol": 539.29}, {"member": "α-cristobalite SiO₂(101) with 4.9 Si–H per nm²", "note": "1s of O in OH, bonded to H, and to Si of the surface; its sort is unchecked against measurements", "r²SCAN": 538.56, "HSE06": 538.51, "PBEsol": 538.52}, {"member": "α-cristobalite SiO₂(101) with 4.9 NH₂ per nm²", "note": "1s of O, bonded to N and Si of the surface; its sort is unchecked against measurements", "r²SCAN": 537.13, "HSE06": 537.14, "PBEsol": 537.23}, {"member": "α-cristobalite SiO₂(101) with 4.9 OCH₃ per nm²", "note": "1s of O in OH, bonded to H, and to C of the surface; its sort is unchecked against measurements", "r²SCAN": 537.23, "HSE06": 537.23, "PBEsol": 537.25}, {"member": "α-cristobalite SiO₂(101) with 4.9 single silanols per nm²", "note": "1s of O, bonded to O and Si of the surface; its own record has a doubt; its sort is unchecked against measurements. Its energy was slow to settle, probably as electrons drifted into a level that the hole pulls down, so every functional's value may include some or all of that transfer.", "r²SCAN": 539.23, "HSE06": 539.31, "PBEsol": 539.27}, {"member": "α-cristobalite SiO₂(101) with 2.4 OSiMe₃ and 2.4 OH per nm²", "note": "1s of O, bonded to C and Si of the surface; its sort is unchecked against measurements", "r²SCAN": 537.37, "HSE06": 537.33, "PBEsol": 537.43}]}, {"quantity": "shift from the substrate's own line, of a surface atom that the species has changed, in eV", "methods_and_checks": ["Plane-wave PAW DFT in VASP 6.6.1, as the difference of total energies with and without a core hole, corrected on a surface for the hole's periodic images. Each functional takes the same structure, which r²SCAN+rVV10 in our DFT code relaxed, mostly from a learned potential's proposal. Each element's binding energies are tied to one measured line, so the functionals' agreement on their size shows little, and it's their changes between members that test them. The runs have a frozen core, and on our test molecules r²SCAN's 2p shifts of Al, Si, P and S were on average 6 to 7% larger than all-electron PySCF's, by up to 0.6 eV, and some metals' were off by as large a share or more. A small shift whose initial- and final-state parts nearly cancel can be off by a larger one. A member with unlike atoms of an element gives the sort that its note names. Unless the quantity names an element, that atom can be of another element from one member to the next, as the one that binds comes first. Outside metals each face has its own zero, its vacuum level, so a change of binding energy between faces includes that of their potentials, and spectra wouldn't show it as it stands. Members can differ in their site and coverage, and their own records have the known errors."], "members": [{"member": "α-cristobalite SiO₂(101) with 4.9 Si–CH₃ per nm²", "note": "2p3/2 of surface Si bonded to 3 O, and to O of the species; its sort is unchecked against measurements", "r²SCAN": 0.05, "HSE06": 0.06, "PBEsol": 0.06}, {"member": "α-cristobalite SiO₂(101) with 4.9 Cl per nm²", "note": "2p3/2 of surface Si bonded to 3 O, and to O of the species; its sort is unchecked against measurements", "r²SCAN": 0.06, "HSE06": 0.05, "PBEsol": 0.04}, {"member": "α-cristobalite SiO₂(101) with 4.9 Si–H per nm²", "note": "2p3/2 of surface Si bonded to 3 O, and to O of the species; its sort is unchecked against measurements", "r²SCAN": 0.05, "HSE06": 0.06, "PBEsol": 0.05}, {"member": "α-cristobalite SiO₂(101) with 4.9 NH₂ per nm²", "note": "2p3/2 of surface Si bonded to 3 O, and to O of the species; its sort is unchecked against measurements", "r²SCAN": 0.01, "HSE06": 0.03, "PBEsol": 0.03}, {"member": "α-cristobalite SiO₂(101) with 4.9 single silanols per nm²", "note": "2p3/2 of surface Si bonded to 3 O, and to O of the species; its sort is unchecked against measurements", "r²SCAN": 0.01, "HSE06": 0.03, "PBEsol": 0.02}, {"member": "α-cristobalite SiO₂(101) with 2.4 OSiMe₃ and 2.4 OH per nm²", "note": "2p3/2 of surface Si bonded to O and 2 C, and to O of the species; its sort is unchecked against measurements", "r²SCAN": -1.2, "HSE06": -1.2, "PBEsol": -1.05}], "agreement": {"margin": 0.1, "all methods": {"on_each_member's_sign": {"agree": 1, "disagree": 0, "too_close_to_tell": 5}, "on_each_pair's_order": {"agree": 5, "disagree": 0, "too_close_to_tell": 10}}, "HSE06 against r²SCAN": {"on_each_member's_sign": {"agree": 1, "disagree": 0, "too_close_to_tell": 5}, "on_each_pair's_order": {"agree": 5, "disagree": 0, "too_close_to_tell": 10}, "mean_difference": 0.00833, "mean_absolute_difference_as_percent_of_the_mean_size": 5.1, "mean_absolute_difference_in_changes_between_members_as_percent_of_their_mean_size": 3.3}, "PBEsol against r²SCAN": {"on_each_member's_sign": {"agree": 1, "disagree": 0, "too_close_to_tell": 5}, "on_each_pair's_order": {"agree": 5, "disagree": 0, "too_close_to_tell": 10}, "mean_difference": 0.0283, "mean_absolute_difference_as_percent_of_the_mean_size": 15.2, "mean_absolute_difference_in_changes_between_members_as_percent_of_their_mean_size": 14.1}}}]}